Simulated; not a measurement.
{"formula": "MnGeO3", "space_group": "Pbca", "property": "relaxed structure and ground state", "method": {"name": "BEEF-vdW", "program": "VASP 6.6.1", "in_general": "The crystal is relaxed with density functional theory in VASP, a plane-wave PAW code, using BEEF-vdW, a nonlocal van der Waals functional that was trained on molecules, solids and surfaces, with spin. DFT starts from a learned potential's guess (PET-MAD or PET-OMat) where that lies near the starting structure, and from the starting structure too where the guess goes far. A few collinear magnetic orders are tried wherever a moment survives, and the relaxation keeps the starting symmetry unless such an order lowers it. All this is at 0 K, for perfectly ordered crystals, without zero-point energy, spin–orbit coupling or a Hubbard U. VASP gives the energies, forces and stresses, and our own optimiser moves the atoms and the cell, with the stress corrected for the finite cutoff."}, "values": {"volume_Å3_per_atom": 12.9, "density_g_per_cm3": 4.52, "formation_energy_eV_per_atom": -1.623, "band_gap_eV": 0.75, "least_direct_gap_eV": 0.82, "magnetic_order": "antiferromagnetic", "net_spin_moment_μB_per_formula_unit": 0.0, "largest_atomic_spin_moment_μB": 4.14}, "structure": {"cell": {"a": 5.56, "b": 19.632, "c": 9.456}, "sites": [["Mn", "8c", 0.1325, 0.1237, 0.1493], ["Mn", "8c", 0.1424, 0.1224, 0.5114], ["Ge", "8c", 0.0487, 0.729, 0.6585], ["Ge", "8c", 0.2029, 0.0271, 0.836], ["O", "8c", 0.0354, 0.6811, 0.1616], ["O", "8c", 0.0559, 0.6888, 0.493], ["O", "8c", 0.1102, 0.554, 0.6864], ["O", "8c", 0.18, 0.5694, 0.9834], ["O", "8c", 0.167, 0.1939, 0.7207], ["O", "8c", 0.2006, 0.5634, 0.3386]], "relaxed_in": "BEEF-vdW", "starting_structure": "a calculated one from the Materials Project", "before_relaxation": {"space_group": "Pbca", "cell": {"a": 5.474, "b": 19.251, "c": 9.21}, "sites": [["Mn", "8c", 0.1404, 0.1235, 0.1537], ["Mn", "8c", 0.1486, 0.1225, 0.5171], ["Ge", "8c", 0.0368, 0.7293, 0.6567], ["Ge", "8c", 0.1989, 0.0273, 0.8374], ["O", "8c", 0.0247, 0.6803, 0.16], ["O", "8c", 0.0458, 0.6894, 0.4887], ["O", "8c", 0.1146, 0.555, 0.6852], ["O", "8c", 0.1773, 0.5692, 0.9854], ["O", "8c", 0.1793, 0.1936, 0.7212], ["O", "8c", 0.1948, 0.5635, 0.3398]]}}, "notes_on_the_results": {"notes": ["Relaxed MnGeO₃: space group Pbca, 80 atoms in the primitive cell, 12.90 Å³ per atom, 4.52 g/cm³", "Neighbours: Mn1 has 6 O at 2.13 to 2.34 Å [MnO₆ octahedron, angles 79 to 100°]. Mn2 has 6 O at 2.07 to 2.54 Å [MnO₆ octahedron, uneven bonds, angles 71 to 109°]. Ge1 and Ge2 have 4 O at 1.75 to 1.83 Å [GeO₄ tetrahedron, angles 96 to 118°]. O1 and O6 have 1 Ge at 1.77 to 1.78 Å and 3 Mn at 2.17 to 2.34 Å. O2 and O4 have 1 Ge at 1.75 Å and 2 Mn at 2.07 to 2.16 Å. O3 and O5 have 2 Ge at 1.79 to 1.83 Å (123 to 130° apart) and 1 Mn at 2.43 to 2.54 Å. The shortest Mn–Ge distance is 3.04 Å, Mn–Mn 3.12 Å and Ge–Ge 3.22 Å.", "Formation energy: −1.623 eV per atom, from α-Mn (space group I-43m, taken as ferrimagnetic, unlike the real metal), Ge (space group Fd-3m) and O₂ molecules.", "Magnetism: antiferromagnetic, with no net moment. Spins are opposed in all of the Mn1–Mn2 pairs at 3.12 Å and in all at 3.22 Å. The spins form (120) layers 1.1 to 1.3 Å apart, two up and two down. The moments within atomic spheres, whose radii are about 0.4 of each atom's shortest bond and so grow with it, are Mn1 ±4.14, Mn2 ±4.08 μB. A doubled cell would be over our limit of 80 atoms, so spins that are one cell apart were parallel in every start.", "This is the lowest state found from nine collinear starts. On the structure relaxed from parallel spins, rougher runs with fewer k-points give the states these energies in meV per Mn, by the share of pairs that are opposed: this order (all of Mn1–Mn2 at 3.17 Å, all of Mn1–Mn1 at 3.36 Å, all of Mn2–Mn2 at 5.06 Å, all of Mn1–Mn2 at 5.14 Å and none at 5.16 Å), −24; all of Mn1–Mn2 at 3.17 Å, all of Mn1–Mn1 at 3.36 Å, all of Mn2–Mn2 at 5.06 Å, none of Mn1–Mn2 at 5.14 Å and none at 5.16 Å, −24; all of Mn1–Mn2 at 3.17 Å, none of Mn1–Mn1 at 3.36 Å, all of Mn2–Mn2 at 5.06 Å, none of Mn1–Mn2 at 5.14 Å and none at 5.16 Å, −24; parallel, 0. With each relaxed and with the full k-points, this state lies 26 meV per Mn below parallel spins. The list leaves out further states, from −23 up.", "Band gap (BEEF-vdW): 0.75 eV, indirect, from a point near k = (0.43, 0, 0) to Γ. The least direct gap is 0.82 eV, at Γ. Here k is in the reciprocal axes of the conventional cell."]}, "run_times": {"this_calculation": ["The learned potential PET-OMat, first guess at the structure, which DFT may not use (80 atoms): 13 s on 4 vCPUs (AMD EPYC).", "VASP, BEEF-vdW single point, 14 runs (80 atoms, spin-polarised): from 19 min (8 k-points, light settings) to 2.0 h (32 k-points) on 32 vCPUs, summing to 10 h.", "The learned potential PET-OMat, finite-difference Hessian to precondition DFT's relaxation, 3 runs (80 atoms): 22 to 27 s each on 4 vCPUs (AMD EPYC), summing to 72 s.", "VASP, BEEF-vdW relaxation, 3 runs (80 atoms, 12 k-points, spin-polarised): from 2.5 h to 3.2 h (both of those: 4 steps) on 32 vCPUs (AMD EPYC), summing to 8.7 h.", "VASP, BEEF-vdW single point with band energies (80 atoms, 24 k-points, bands at 55 k-points, spin-polarised): 7.4 h on 32 vCPUs (AMD EPYC).", "Together these used 852 vCPU-hours."]}}